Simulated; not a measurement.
{"formula": "Sc(SO4)(OH)", "space_group": "C2/c", "property": "band gap", "method": {"name": "HSE06, without phonons or spin–orbit coupling, but for the values that name the coupling", "program": "dft"}, "notes": ["Coordinates of k are in the reciprocal axes of the conventional cell."], "structure": {"cell": {"a": 7.676, "b": 7.349, "c": 7.673, "beta": 119.42}, "sites": [["Sc", "4c", 0.25, 0.25, 0], ["H", "4e", 0, 0.5176, 0.25], ["S", "4e", 0, 0.1325, 0.25], ["O", "4e", 0, 0.6494, 0.25], ["O", "8f", 0.0895, 0.251, 0.161], ["O", "8f", 0.1555, 0.0165, 0.4065]], "relaxed_in": "r²SCAN", "starting_structure": "a guess, made by putting other elements into another crystal's structure, and relaxing or resizing it with learned potentials"}, "values": {"band_gap_eV": 6.67, "gap_type": "indirect", "valence_top_at": "zone-boundary point k = (0.5, 0.5, −0.5)", "conduction_bottom_at": "Γ", "least_direct_gap_eV": 6.81, "least_direct_gap_at": "Γ", "band_gap_with_spin_orbit_eV": 6.67}, "ground_state": {"method": "r²SCAN", "program": "dft", "energy_above_hull_meV_per_atom": 0, "band_gap_eV": 5.16, "magnetic_order": "none"}, "notes_on_the_results": {"notes": ["Spin–orbit coupling doesn't change the gap in r²SCAN on this structure, and so is taken not to change HSE06's."], "on_the_method": {"known_error": "In our tests on 19 crystals other than halides to which it gave over 6 eV, HSE06 missed the measured gap, mostly an edge of absorption, by 0.65 eV on average, and was usually too narrow."}}, "run_times": {"this_property": ["HSE06 single point with band energies (16 atoms, 45 k-points, bands at 6 k-points): 18 s on 16 vCPUs (AMD EPYC).", "r²SCAN+SOC single point with band energies (16 atoms, 45 k-points, with a search for the band edges over many further k-points): 9 s on 16 vCPUs (AMD EPYC).", "Together these used 7.2 vCPU-minutes.", "Of these, the runs added for a study of the band edges with spin–orbit coupling (methods run: r²SCAN+SOC) used 2.4 vCPU-minutes.", "A calculation may also rest on runs that weren't added for it."]}}